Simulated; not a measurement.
{"formula": "LaAgGa6", "space_group": "P4/mmm", "property": "orbital make-up of the electronic states", "method": {"name": "r²SCAN, with Löwdin's projections of the states", "program": "our DFT code", "known_error": "In our tests on 61 crystals, our DFT code and VASP agreed within 0.05 eV on a centre and 1 point on a share nine times in ten, but another choice of orbitals often changes a share by 10 to 60% of itself, and typically moves a centre by 0.1 eV, or by 0.3 for an early metal's d and 0.7 for a metal's p."}, "notes": ["Our DFT code projects the states on free atoms' orbitals, made orthogonal by Löwdin's method, and our own script averages over energy, so counts and shares are approximate.", "A shell's centre is the mean energy of the middle 80% of its filled states, over all its element's atoms, and its marks are the means around their 10% and 90% points. Its count includes its share of the bonds, so a formally empty shell has one too.", "Energies are from the Fermi level, and states are counted down to −12 eV, or −17 for La 5d, Ga 4s and Ga 4p. A shell may have gaps between its marks, so its centre is a mean and needn't be a level. Weight in a distant band can pull a mark far out, and the centre too.", "Densities of states are of both spins, and are converged to about 5%, except beside narrow peaks and in dips. Those at the Fermi level are averaged over about 0.1 eV, so beside a steep edge they take in its tail.", "The rest of the states lies in shells that aren't named, such as most elements' outer s, or in no orbital, as between the atoms. Most metals' empty p shells aren't projected on, so their neighbours' counts and shares take in part of that weight.", "The d shell of La is wide enough to take in part of the neighbours' states, so its weight in the filled states and at the Fermi level can be too high.", "The f shell of La is empty in the free atom, so its count is mixed in from other states, and its weight in the filled states and at the Fermi level depends much on the projection."], "structure": {"cell": {"a": 4.54, "c": 7.67}, "sites": [["La", "1a", 0, 0, 0], ["Ag", "1b", 0, 0, 0.5], ["Ga", "2h", 0.5, 0.5, 0.159], ["Ga", "4i", 0, 0.5, 0.3245]], "relaxed_in": "r²SCAN", "starting_structure": "a calculated one from the Alexandria database"}, "values": {"filled_shells": {"La 5d": {"electrons_per_atom": 2.1, "centre_eV": -2.75, "lower_mark_eV": -7.6, "upper_mark_eV": -0.5}, "La 4f": {"electrons_per_atom": 0.2, "centre_eV": -1.44, "lower_mark_eV": -4.6, "upper_mark_eV": -0.2}, "Ag 4d": {"electrons_per_atom": 9.6, "centre_eV": -6.04, "lower_mark_eV": -7.1, "upper_mark_eV": -4.7}, "Ga 4s": {"electrons_per_atom": 1.1, "centre_eV": -6.74, "lower_mark_eV": -9.8, "upper_mark_eV": -2.2}, "Ga 4p": {"electrons_per_atom": 2.1, "centre_eV": -3.61, "lower_mark_eV": -8.3, "upper_mark_eV": -0.9}}, "states_at_the_fermi_level_per_eV_per_atom": 0.21, "mean_states_per_eV_per_atom_in_ranges_from_the_fermi_level": {"−1.5 to 0 eV": 0.34, "−0.3 to 0 eV": 0.24, "0 to 0.3 eV": 0.21, "0 to 1.5 eV": 0.43}, "shares_at_the_fermi_level_percent": {"Ga 4p": 53, "Ga 4s": 18, "La 5d": 16, "La 4f": 8, "Ag 4d": 2, "the rest": 4}, "states_at_the_fermi_level_per_eV_per_atom_of_its_element": {"La 5d": 0.27, "La 4f": 0.14, "Ag 4d": 0.026, "Ga 4s": 0.05, "Ga 4p": 0.15}}, "ground_state": {"method": "r²SCAN", "program": "our DFT code", "energy_above_hull_meV_per_atom": 0, "magnetic_order": "none"}, "notes_on_the_results": {"notes": ["Within 1.5 eV of the Fermi level the density of states, per eV and atom and averaged over about 0.1 eV, is highest (0.90) at +1.35 eV. Within 1.5 eV of the Fermi level it is lowest (0.18) at −0.05 eV."]}, "run_times": {"this_property": ["Our DFT code, r²SCAN single point with density of states (8 atoms, 320 k-points, 2,025-point k-mesh for the density of states): 16 s on 16 vCPUs (AMD EPYC)."]}}